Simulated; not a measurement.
{"formula": "Ca2Mg3Au9", "space_group": "C222", "property": "relaxed structure and formation energy", "method": {"name": "r²SCAN", "program": "dft", "known_error": "On alloys and other crystals with few anions or none in our tests, it missed measured formation enthalpies by 0.05 eV per atom and volumes by 1.5% on average. Its competing phases and elements may have used any of our builds. Put on one zero, their energies agreed within 0.13 meV per atom in nine of ten, but about one magnetic run in fifty ended in another state."}, "notes": ["A learned potential took the relaxation's first steps, and DFT finished it. No distortion of lower symmetry was looked for, except any that an order of spins or orbitals brings, so the crystal may be unstable against one.", "The values with spin–orbit coupling rest on a further run, with no atom moved. All the others leave it out.", "The hull is built from a list of measured and predicted phases of these elements, in the same method. Most of those were relaxed by a learned potential and then loosely by DFT, which in a few left the potential's cell as it was.", "In our tests the cohesive energies of 22 transition metals missed by 0.4 eV per atom on average, and a compound carries its elements' errors in proportion.", "The states at the Fermi level are averaged over about 0.1 eV.", "A label such as Mg1 counts that element's sites, in the structure's order.", "The formation energy is relative to fcc Ca, hcp Mg and fcc Au.", "Our list of phases has no other structure of this formula, so none was compared."], "values": {"formation_energy_eV_per_atom": -0.63, "energy_above_hull_meV_per_atom": 0, "cohesive_energy_eV_per_atom": 3.49, "band_gap_eV": 0.0, "states_at_fermi_level_per_eV_per_atom": 0.25, "unenhanced_sommerfeld_coefficient_mJ_per_K2_per_mol_of_atoms": 0.58, "density_g_per_cm3": 11.74, "volume_Å3_per_atom": 19.46, "magnetic_order": "none", "formation_energy_with_spin_orbit_eV_per_atom": -0.633, "band_gap_with_spin_orbit_eV": 0.0, "states_at_fermi_level_with_spin_orbit_per_eV_per_atom": 0.26, "dimensions_of_bonding": 3, "is_polar": false, "nearest_neighbours_Å": {"Mg–Au": 2.74, "Mg–Mg": 2.74, "Au–Au": 2.81, "Ca–Au": 2.99}, "neighbours": {"Ca": "12 Au at 2.99 to 3.44 Å", "Mg1 and Mg2": "2 Mg at 2.74 Å and 8 Au at 2.84 to 2.88 Å", "Mg3": "10 Au (2 at 2.74, 4 at 2.89 and 4 at 2.93 Å)", "Au1": "2 Mg at 2.74 Å and 8 Au (4 at 2.89 and 4 at 2.94 Å)", "Au2": "4 Au (2 at 2.81 and 2 at 2.89 Å), 4 Mg at 2.88 Å and 3 Ca (1 at 2.99 and 2 at 3.44 Å)", "Au3": "6 Au (2 at 2.83, 2 at 2.89 and 2 at 2.95 Å), 2 Mg at 2.89 Å and 3 Ca (1 at 3.00 and 2 at 3.34 Å)", "Au4": "5 Au at 2.81 to 2.94 Å, 3 Mg (1 at 2.84, 1 at 2.85 and 1 at 2.93 Å) and 3 Ca (1 at 2.99, 1 at 3.38 and 1 at 3.40 Å)"}, "shortest_distances_of_other_pairs_Å": {"Ca–Mg": 3.75}, "lowest_mixture_of_other_formulas": [{"formula": "CaMgAu5", "space_group": "I-4m2", "share_of_atoms": 0.5, "formation_energy_eV_per_atom": -0.572, "structure_is_from": "our own calculations"}, {"formula": "MgAu", "space_group": "Pm-3m", "share_of_atoms": 0.286, "formation_energy_eV_per_atom": -0.61, "structure_is_from": "the Materials Project"}, {"formula": "CaAu2", "space_group": "Imma", "share_of_atoms": 0.214, "formation_energy_eV_per_atom": -0.763, "structure_is_from": "the Materials Project"}], "energy_above_that_mixture_meV_per_atom": -5}, "structure": {"cell": {"a": 5.486, "b": 9.955, "c": 9.975}, "sites": [["Ca", "4k", 0.25, 0.25, 0.746], ["Mg", "2a", 0, 0, 0], ["Mg", "2b", 0, 0.5, 0], ["Mg", "2c", 0.5, 0, 0.5], ["Au", "2d", 0, 0, 0.5], ["Au", "4k", 0.25, 0.25, 0.0457], ["Au", "4k", 0.25, 0.25, 0.4455], ["Au", "8l", 0.2484, 0.45, 0.2444]], "relaxed_in": "r²SCAN", "before_relaxation": {"source": "a calculated one, made by putting other elements into a structure from the Materials Project or the Crystallography Open Database and relaxing it with the learned potential PET-OMat", "space_group": "C222", "cell": {"a": 5.525, "b": 10.071, "c": 10.065}, "sites": [["Ca", "4k", 0.25, 0.25, 0.7462], ["Mg", "2a", 0, 0, 0], ["Mg", "2b", 0, 0.5, 0], ["Mg", "2c", 0.5, 0, 0.5], ["Au", "2d", 0, 0, 0.5], ["Au", "4k", 0.25, 0.25, 0.0464], ["Au", "4k", 0.25, 0.25, 0.4454], ["Au", "8l", 0.2483, 0.45, 0.2445]]}}, "notes_on_the_results": {"notes": ["The relaxed crystal is itself among the listed phases, one built by analogy with a form of Ca₂Au₉Zn₃.", "No lower state came from starting with parallel spins."]}, "run_times": {"relaxation_and_ground_state": ["The learned potential PET-MAD, first guess at the structure, which DFT may not use (14 atoms): 9 s on 4 vCPUs (AMD EPYC).", "r²SCAN single point, 5 runs (14 atoms): from 27 s (144 k-points, light settings) to 57 s (144 k-points, spin-polarised, light settings) on 4 vCPUs, summing to 3.2 min.", "r²SCAN relaxation, 2 runs (14 atoms): 39 s (144 k-points, 5 steps) and 1.8 min (320 k-points, 4 steps) on 4 vCPUs.", "r²SCAN single point with band energies (14 atoms, 180 k-points, bands at 148 k-points): 2.9 min on 4 vCPUs (Intel Xeon Platinum 8488C).", "r²SCAN single point with density of states (14 atoms, 81 k-points, 648-point k-mesh for the density of states): 68 s on 4 vCPUs (Intel Xeon 6975P-C).", "r²SCAN+SOC single point with density of states (14 atoms, 81 k-points, 648-point k-mesh for the density of states): 68 s on 16 vCPUs (AMD EPYC).", "Together these used 57 vCPU-minutes."]}}